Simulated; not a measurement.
{"material": "β-Al₀.₅In₀.₅GaO₃/β-Ga₂O₃ on β-Al₁.₂₅In₀.₅Ga₀.₂₅O₃(001)", "family": "junctions of β-Ga₂O₃'s alloys", "design": {"substrate": "beta-Al1.25In0.5Ga0.25O3", "face": "001", "first": "beta-Al0.5In0.5GaO3", "second": "beta-Ga2O3"}, "junction": "β-Al₀.₅In₀.₅GaO₃/β-Ga₂O₃ on β-Al₁.₂₅In₀.₅Ga₀.₂₅O₃(001)", "structure": "β-gallia", "substrate": "β-Al₁.₂₅In₀.₅Ga₀.₂₅O₃", "face": "(001)", "method": {"program": "dft", "version": "0.2.0 for most permittivities and relaxations of superlattices", "settings": "PAW at 520 eV. Each layer is relaxed in r²SCAN as a strained bulk crystal. Its band edges are those of a dielectric-dependent hybrid, which is PBE0 with its share of exact exchange set once to the inverse of the layer's electronic permittivity in r²SCAN. r²SCAN adds the shifts from a finer k-mesh and from spin–orbit coupling. The potentials at the atoms of an r²SCAN superlattice line up the two layers, whose middles are held while the interfaces relax, and the barriers are the mean of its two interfaces'."}, "check_against_measurements": {"summary": "The barrier for electrons was compared with 10 measured junctions of β-(Al,Ga)₂O₃ on β-Ga₂O₃ (Bhuiyan et al., 2020, 2021 and 2023; Wakabayashi et al., 2018), each a valence offset from photoemission plus measured gaps, with up to 52% Al, which was rounded to eighths. Its mean error was 0.07 eV in a value and 0.12 eV in a change between two junctions, but nine of the ten come from one laboratory and are uncertain by 0.15 to 0.2 eV, and four are on (100), which isn't offered here since its calculated value depends by up to 0.2 eV on where the alloy's cell is cut. The barrier for holes, on which the type of alignment rests, failed its check, and the face's effect, alloys with In or more Al, other substrates and the gaps are unchecked.", "properties": {"barrier for electrons": {"bar": "met", "least_change_taken_as_resolved": "0.2 eV"}}, "failed": {"barrier for holes": "an error in a change of 0.133 eV, against a bar of 0.06 and 0.125 for predicting no change"}}, "warnings": "An alloy is one small ordered cell, the interfaces are undoped, and the atoms don't vibrate. Whether a layer could be grown, or would relax its strain, separate or take another structure, is untested.", "definitions": "The barrier for electrons is the second layer's conduction edge less the first's, and that for holes is the first's valence edge less the second's. Of the four methods, the last is the result, and the only one that the check against measurements speaks of. The substrate only sets the lattice in the plane. Strain is positive under tension, against a lattice that in an alloy is interpolated linearly between calculated ones.", "barriers_from_the_first_layer_into_the_second_eV": {"r²SCAN": {"electrons": -0.001, "holes": 0.228}, "HSE06": {"electrons": 0.059, "holes": 0.24}, "dielectric-dependent hybrid": {"electrons": 0.019, "holes": 0.163}, "that hybrid with spin–orbit coupling": {"electrons": 0.019, "holes": 0.162}}, "calculated_alignment": "between straddling and staggered, as one barrier is under 0.1 eV", "layers": [{"material": "β-Al₀.₅In₀.₅GaO₃", "is_an_ordered_model_of_an_alloy": true, "strains_along_the_cell_vectors_in_the_plane_percent": [-1.34, -1.55], "principal_strains_in_the_plane_percent": [-1.55, -1.34], "strain_along_the_growth_percent": 1.32, "mean_bonds_A": {"In–O": 2.134, "Al–O": 1.96, "Ga–O in tetrahedra": 1.843}, "electronic_permittivity_r2scan": 3.63, "share_of_exact_exchange": 0.276, "orbitals_of_the_edges_r2scan": {"valence": {"O 2p": 0.984, "Ga 3d": 0.01}, "conduction": {"O 2s": 0.281, "O 2p": 0.088, "In 5s": 0.233, "In 5p": 0.012, "Al 3s": 0.073, "Ga 4s": 0.304, "Ga 4p": 0.008}}, "gap_eV": {"r²SCAN": 2.738, "HSE06": 3.811, "dielectric-dependent hybrid": 4.787, "that hybrid with spin–orbit coupling": 4.789}, "structure_before_relaxing_A": {"symbols": ["O", "O", "O", "O", "O", "O", "O", "O", "O", "O", "O", "O", "In", "Al", "In", "Al", "Ga", "Ga", "Ga", "Ga"], "cell": [[12.339, 0.0, 0.0], [0.0, 3.052, 0.0], [-1.320971, 0.0, 5.769049]], "positions": [[1.890628, 0.0, 0.634595], [8.060128, 1.526, 0.634595], [5.780655, 0.0, 1.482646], [11.950155, 1.526, 1.482646], [9.627089, 0.0, 2.521074], [3.457589, 1.526, 2.521074], [1.390941, 0.0, 3.247974], [7.560441, 1.526, 3.247974], [5.237375, 0.0, 4.286403], [-0.932125, 1.526, 4.286403], [9.127401, 0.0, 5.134453], [2.957901, 1.526, 5.134453], [7.728955, 0.0, 1.811481], [1.559455, 1.526, 1.811481], [3.289074, 0.0, 3.957567], [9.458574, 1.526, 3.957567], [10.957691, 0.0, 1.182655], [4.788191, 1.526, 1.182655], [0.060338, 0.0, 4.586394], [6.229838, 1.526, 4.586394]]}, "structure_after_relaxing_A": {"symbols": ["O", "O", "O", "O", "O", "O", "O", "O", "O", "O", "O", "O", "In", "Al", "In", "Al", "Ga", "Ga", "Ga", "Ga"], "cell": [[12.339, 0.0, 0.0], [0.0, 3.052, 0.0], [-1.3159, 0.0, 5.794496]], "positions": [[1.741887, 0.0, 0.630577], [8.209573, 1.526, 0.585952], [5.65311, -0.0, 1.469189], [11.955648, 1.526, 1.458674], [9.789434, 0.0, 2.665806], [3.291685, 1.526, 2.340801], [1.233666, -0.0, 3.12869], [7.731415, 1.526, 3.453695], [5.369991, 0.0, 4.325307], [-0.932547, 1.526, 4.335823], [9.281213, -0.0, 5.16392], [2.813527, 1.526, 5.208544], [7.747278, -0.0, 1.921004], [1.424152, 1.526, 1.740228], [3.275822, 0.0, 3.873492], [9.598948, 1.526, 4.054268], [10.974842, -0.0, 1.191017], [4.677962, 1.526, 1.127535], [0.048258, 0.0, 4.603479], [6.345138, 1.526, 4.666961]]}}, {"material": "β-Ga₂O₃", "is_an_ordered_model_of_an_alloy": false, "strains_along_the_cell_vectors_in_the_plane_percent": [0.69, 0.43], "principal_strains_in_the_plane_percent": [0.43, 0.69], "strain_along_the_growth_percent": -0.37, "mean_bonds_A": {"Ga–O": 2.003, "Ga–O in tetrahedra": 1.847}, "electronic_permittivity_r2scan": 3.78, "share_of_exact_exchange": 0.264, "orbitals_of_the_edges_r2scan": {"valence": {"O 2p": 0.986, "Ga 4p": 0.006, "Ga 3d": 0.007}, "conduction": {"O 2s": 0.317, "O 2p": 0.009, "Ga 4s": 0.663, "Ga 4p": 0.011}}, "gap_eV": {"r²SCAN": 2.964, "HSE06": 4.111, "dielectric-dependent hybrid": 4.969, "that hybrid with spin–orbit coupling": 4.97}, "structure_before_relaxing_A": {"symbols": ["O", "O", "O", "O", "O", "O", "O", "O", "O", "O", "O", "O", "Ga", "Ga", "Ga", "Ga", "Ga", "Ga", "Ga", "Ga"], "cell": [[12.339, 0.0, 0.0], [0.0, 3.052, 0.0], [-1.381982, 0.0, 5.622187]], "positions": [[1.883917, 0.0, 0.618441], [8.053417, 1.526, 0.618441], [5.764975, 0.0, 1.444902], [11.934475, 1.526, 1.444902], [9.600427, 0.0, 2.456896], [3.430927, 1.526, 2.456896], [1.356591, 0.0, 3.165291], [7.526091, 1.526, 3.165291], [5.192043, 0.0, 4.177285], [-0.977457, 1.526, 4.177285], [9.073101, 0.0, 5.003746], [2.903601, 1.526, 5.003746], [7.709798, 0.0, 1.765367], [1.540298, 1.526, 1.765367], [3.24722, 0.0, 3.85682], [9.41672, 1.526, 3.85682], [10.945184, 0.0, 1.152548], [4.775684, 1.526, 1.152548], [0.011834, 0.0, 4.469638], [6.181334, 1.526, 4.469638]]}, "structure_after_relaxing_A": {"symbols": ["O", "O", "O", "O", "O", "O", "O", "O", "O", "O", "O", "O", "Ga", "Ga", "Ga", "Ga", "Ga", "Ga", "Ga", "Ga"], "cell": [[12.339, 0.0, 0.0], [0.0, 3.052, 0.0], [-1.388222, 0.0, 5.620181]], "positions": [[1.860394, 0.0, 0.61015], [8.029894, 1.526, 0.61015], [5.771242, 0.0, 1.446218], [11.940742, 1.526, 1.446218], [9.590586, 0.0, 2.448057], [3.421086, 1.526, 2.448057], [1.360192, 0.0, 3.172124], [7.529692, 1.526, 3.172124], [5.179535, 0.0, 4.173963], [-0.989965, 1.526, 4.173963], [9.090384, 0.0, 5.010031], [2.920884, 1.526, 5.010031], [7.691974, 0.0, 1.765414], [1.522474, 1.526, 1.765414], [3.258804, 0.0, 3.854767], [9.428304, 1.526, 3.854767], [10.948953, 0.0, 1.162794], [4.779453, 1.526, 1.162794], [0.001824, 0.0, 4.457387], [6.171324, 1.526, 4.457387]]}}], "superlattice": {"thicknesses_A": {"β-Al₀.₅In₀.₅GaO₃": 14.5, "β-Ga₂O₃": 14.1}, "atoms_held": [1, 4, 7, 10, 13, 16, 19, 21, 23, 25, 26, 28, 31, 34, 37, 39, 41, 44, 46, 48, 51, 53, 54, 56, 58, 60, 63, 66, 69, 72, 75, 78, 80, 82, 85, 88, 91, 93, 95, 98], "structure_before_relaxing_A": {"symbols": ["O", "O", "O", "O", "O", "O", "O", "O", "O", "O", "O", "O", "O", "O", "O", "O", "O", "O", "O", "O", "O", "O", "O", "O", "O", "O", "O", "O", "O", "O", "In", "In", "In", "Al", "Al", "Al", "In", "In", "Al", "Al", "Ga", "Ga", "Ga", "Ga", "Ga", "Ga", "Ga", "Ga", "Ga", "Ga", "O", "O", "O", "O", "O", "O", "O", "O", "O", "O", "O", "O", "O", "O", "O", "O", "O", "O", "O", "O", "O", "O", "O", "O", "O", "O", "O", "O", "O", "O", "Ga", "Ga", "Ga", "Ga", "Ga", "Ga", "Ga", "Ga", "Ga", "Ga", "Ga", "Ga", "Ga", "Ga", "Ga", "Ga", "Ga", "Ga", "Ga", "Ga"], "cell": [[12.339, 0.0, 0.0], [0.0, 3.052, 0.0], [5.578695, 0.0, 28.536692]], "positions": [[1.741887, 0.0, 0.630577], [12.764987, 0.0, 6.425073], [11.449087, 0.0, 12.219569], [8.209573, 1.526, 0.585952], [6.893673, 1.526, 6.380448], [5.577773, 1.526, 12.174944], [5.65311, 0.0, 1.469189], [4.33721, 0.0, 7.263685], [3.02131, 0.0, 13.058181], [11.955648, 1.526, 1.458674], [10.639748, 1.526, 7.25317], [9.323848, 1.526, 13.047666], [9.789434, 0.0, 2.665806], [8.473534, 0.0, 8.460302], [7.157634, 0.0, 14.254798], [3.291685, 1.526, 2.340801], [1.975785, 1.526, 8.135297], [12.998885, 1.526, 13.929793], [1.233666, 0.0, 3.12869], [12.256766, 0.0, 8.923186], [7.731415, 1.526, 3.453695], [6.415515, 1.526, 9.248191], [5.369991, 0.0, 4.325307], [4.054091, 0.0, 10.119803], [11.406453, 1.526, 4.335823], [10.090553, 1.526, 10.130319], [9.281213, 0.0, 5.16392], [7.965313, 0.0, 10.958416], [2.813527, 1.526, 5.208544], [13.836627, 1.526, 11.00304], [7.747278, 0.0, 1.921004], [6.431378, 0.0, 7.7155], [5.115478, 0.0, 13.509996], [1.424152, 1.526, 1.740228], [12.447252, 1.526, 7.534724], [11.131352, 1.526, 13.32922], [3.275822, 0.0, 3.873492], [1.959922, 0.0, 9.667988], [9.598948, 1.526, 4.054268], [8.283048, 1.526, 9.848764], [10.974842, 0.0, 1.191017], [9.658942, 0.0, 6.985513], [8.343042, 0.0, 12.780009], [4.677962, 1.526, 1.127535], [3.362062, 1.526, 6.922031], [14.385162, 1.526, 12.716527], [12.387258, 0.0, 4.603479], [11.071358, 0.0, 10.397975], [6.345138, 1.526, 4.666961], [5.029238, 1.526, 10.461457], [10.215533, 0.0, 17.90648], [8.827311, 0.0, 23.526662], [4.046033, 1.526, 17.90648], [14.996811, 1.526, 23.526662], [14.126381, 0.0, 18.742548], [12.738159, 0.0, 24.362729], [7.956881, 1.526, 18.742548], [6.568659, 1.526, 24.362729], [5.606725, 0.0, 19.744388], [16.557503, 0.0, 25.364569], [11.776225, 1.526, 19.744388], [10.388003, 1.526, 25.364569], [11.103553, 0.0, 14.848273], [9.715331, 0.0, 20.468454], [8.327109, 0.0, 26.088636], [4.934053, 1.526, 14.848273], [15.884831, 1.526, 20.468454], [14.496609, 1.526, 26.088636], [14.922896, 0.0, 15.850112], [13.534674, 0.0, 21.470294], [12.146452, 0.0, 27.090475], [8.753396, 1.526, 15.850112], [7.365174, 1.526, 21.470294], [5.976952, 1.526, 27.090475], [6.494745, 0.0, 16.68618], [5.106523, 0.0, 22.306361], [16.057301, 0.0, 27.926542], [12.664245, 1.526, 16.68618], [11.276023, 1.526, 22.306361], [9.887801, 1.526, 27.926542], [16.047113, 0.0, 19.061744], [14.658891, 0.0, 24.681926], [9.877613, 1.526, 19.061744], [8.489391, 1.526, 24.681926], [13.002165, 0.0, 15.530916], [11.613943, 0.0, 21.151098], [10.225721, 0.0, 26.771278], [6.832665, 1.526, 15.530916], [5.444443, 1.526, 21.151098], [16.395221, 1.526, 26.771278], [6.965092, 0.0, 18.459124], [5.57687, 0.0, 24.079305], [13.134592, 1.526, 18.459124], [11.74637, 1.526, 24.079305], [9.745185, 0.0, 16.133536], [8.356963, 0.0, 21.753718], [6.968741, 0.0, 27.373898], [3.575685, 1.526, 16.133536], [14.526463, 1.526, 21.753718], [13.138241, 1.526, 27.373898]]}, "structure_after_relaxing_A": {"symbols": ["O", "O", "O", "O", "O", "O", "O", "O", "O", "O", "O", "O", "O", "O", "O", "O", "O", "O", "O", "O", "O", "O", "O", "O", "O", "O", "O", "O", "O", "O", "In", "In", "In", "Al", "Al", "Al", "In", "In", "Al", "Al", "Ga", "Ga", "Ga", "Ga", "Ga", "Ga", "Ga", "Ga", "Ga", "Ga", "O", "O", "O", "O", "O", "O", "O", "O", "O", "O", "O", "O", "O", "O", "O", "O", "O", "O", "O", "O", "O", "O", "O", "O", "O", "O", "O", "O", "O", "O", "Ga", "Ga", "Ga", "Ga", "Ga", "Ga", "Ga", "Ga", "Ga", "Ga", "Ga", "Ga", "Ga", "Ga", "Ga", "Ga", "Ga", "Ga", "Ga", "Ga"], "cell": [[12.339, 0.0, 0.0], [0.0, 3.052, 0.0], [5.578695, 0.0, 28.536692]], "positions": [[1.77525, 0.0, 0.675872], [12.764987, 0.0, 6.425073], [11.485686, 0.0, 12.239676], [8.134646, 1.526, 0.519965], [6.893673, 1.526, 6.380448], [5.576876, 1.526, 12.15414], [5.623448, -0.0, 1.50639], [4.33721, 0.0, 7.263685], [2.964165, -0.0, 12.97236], [11.978976, 1.526, 1.463072], [10.639748, 1.526, 7.25317], [9.364268, 1.526, 13.084764], [9.773611, -0.0, 2.663645], [8.473534, 0.0, 8.460302], [7.107839, -0.0, 14.161799], [3.30109, 1.526, 2.340701], [1.975785, 1.526, 8.135297], [13.006006, 1.526, 14.055431], [1.241998, 0.0, 3.142959], [12.256766, 0.0, 8.923186], [7.723918, 1.526, 3.434922], [6.415515, 1.526, 9.248191], [5.369929, 0.0, 4.349775], [4.054091, 0.0, 10.119803], [11.401907, 1.526, 4.321015], [10.090553, 1.526, 10.130319], [9.281213, 0.0, 5.16392], [7.982431, 0.0, 10.95795], [2.813527, 1.526, 5.208544], [13.782987, 1.526, 10.998028], [7.735107, -0.0, 1.874772], [6.431378, 0.0, 7.7155], [5.029969, -0.0, 13.454372], [1.443912, 1.526, 1.785403], [12.447252, 1.526, 7.534724], [11.193155, 1.526, 13.360081], [3.297689, 0.0, 3.876709], [1.959922, 0.0, 9.667988], [9.580819, 1.526, 4.055088], [8.283048, 1.526, 9.848764], [10.988639, 0.0, 1.240577], [9.658942, 0.0, 6.985513], [8.375243, 0.0, 12.762726], [4.680322, 1.526, 1.099989], [3.362062, 1.526, 6.922031], [14.304014, 1.526, 12.736125], [12.387258, 0.0, 4.603479], [11.084799, 0.0, 10.406118], [6.345138, 1.526, 4.666961], [5.021751, 1.526, 10.450252], [10.235598, 0.0, 17.908275], [8.827311, 0.0, 23.526662], [4.011609, 1.526, 17.904956], [14.996811, 1.526, 23.526662], [14.126381, 0.0, 18.742548], [12.739267, 0.0, 24.380347], [7.956881, 1.526, 18.742548], [6.565299, 1.526, 24.346438], [5.606725, 0.0, 19.744388], [16.564423, 0.0, 25.380119], [11.776225, 1.526, 19.744388], [10.380099, 1.526, 25.349974], [11.04854, -0.0, 14.756417], [9.715331, 0.0, 20.468454], [8.308829, -0.0, 26.08456], [4.918392, 1.526, 14.973984], [15.884831, 1.526, 20.468454], [14.509357, 1.526, 26.088862], [14.856951, -0.0, 15.780157], [13.534674, 0.0, 21.470294], [12.114558, -0.0, 27.10802], [8.794777, 1.526, 15.885239], [7.365174, 1.526, 21.470294], [5.996058, 1.526, 27.085703], [6.531553, 0.0, 16.694668], [5.106523, 0.0, 22.306361], [16.102333, 0.0, 27.980159], [12.635828, 1.526, 16.658174], [11.276023, 1.526, 22.306361], [9.837697, 1.526, 27.876418], [16.047113, 0.0, 19.061744], [14.679954, 0.0, 24.687279], [9.877613, 1.526, 19.061744], [8.468175, 1.526, 24.678802], [12.912619, -0.0, 15.471294], [11.613943, 0.0, 21.151098], [10.204451, -0.0, 26.727148], [6.902882, 1.526, 15.554948], [5.444443, 1.526, 21.151098], [16.41067, 1.526, 26.819368], [6.973301, 0.0, 18.465484], [5.57687, 0.0, 24.079305], [13.121803, 1.526, 18.441685], [11.74637, 1.526, 24.079305], [9.776286, 0.0, 16.123722], [8.356963, 0.0, 21.753718], [6.971746, 0.0, 27.417128], [3.486118, 1.526, 16.158529], [14.526463, 1.526, 21.753718], [13.129132, 1.526, 27.333312]]}}, "run_times": ["r²SCAN relaxation of a strained layer in the DFT code, 2 runs (20 atoms): 14 to 78 s each on 16 vCPUs (AMD EPYC, Intel Xeon).", "r²SCAN bands and permittivity of a strained layer in the DFT code, 2 runs (20 atoms): 139 to 156 s each on 16 vCPUs (Intel Xeon).", "r²SCAN, HSE06, dielectric-dependent hybrid and spin–orbit levels of a strained layer in the DFT code, 2 runs (20 atoms): 55 to 109 s each on 16 vCPUs (AMD EPYC, Intel Xeon).", "r²SCAN relaxation of the superlattice (100 atoms): 233 s on 16 vCPUs (Intel Xeon)."]}